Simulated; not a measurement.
{"formula": "Mn3Sn", "space_group": "P6_3/mmc", "property": "dilute substitutional solute", "of": {"solute": "Te"}, "method": {"name": "r²SCAN supercell, relaxed in a fixed cell and corrected for its strain", "program": "dft", "known_error": "In pure non-magnetic metals, plain r²SCAN missed 22 measured heats of solution by 0.13 eV on average and up to 0.5, 32 changes of volume by 0.6 Å³ and up to 3.8, with transition metals' the worst, and 18 bindings with a vacancy by 0.07 eV and up to 0.2, and all three heats at saturation were 0.3 to 0.7 eV too high; no compound was checked; no magnet was checked in this functional."}, "notes": ["One atom of Te took the place of one of Sn or Mn in an antiferromagnetic supercell of 64 atoms that repeats every 10.9 Å, and the atoms were relaxed in the fixed cell. Each of six unlike sites was calculated.", "No site between the atoms was calculated. Each relaxation kept its starting symmetry, so a lower form with less would have been missed. Zero-point motion and the entropy of vibrations are left out.", "The values leave out spin–orbit coupling.", "The remaining notes are on the crystal's structure and ground state.", "A real form can lie above another if it is made at high pressure or temperature. DFT can also misrank two forms, as r²SCAN puts rutile above anatase, and hcp Co above bcc.", "r²SCAN can give a metal moments that are too large, or that the real one lacks, and can choose the wrong order.", "r²SCAN's large moments on Mn made several metals' volumes over 5% too large in our tests."], "caution": "The crystal's structure or ground state is in some doubt; see the notes after the results.", "structure": {"cell": {"a": 5.744, "c": 4.621}, "sites": [["Mn", "6h", 0.8381, 0.6762, 0.25], ["Sn", "2c", "1/3", "2/3", 0.25]], "relaxed_in": "r²SCAN", "starting_structure": "a measured one from the Crystallography Open Database"}, "values": {"replaces": "Sn", "heat_of_solution_from_its_element_eV": 0.19, "chemical_potential_of_the_replaced_atom_for_that_heat_from_its_element_eV": -0.16, "heat_of_solution_at_saturation_eV": 1.36, "change_of_volume_Å3_per_solute_atom": 2.1}, "ground_state": {"method": "r²SCAN", "program": "dft", "energy_above_hull_meV_per_atom": 17, "magnetic_order": "antiferromagnetic"}, "notes_on_the_results": {"notes": ["Its heat of solution on Sn is 0.19 eV, counted from trigonal Te (space group P3_121). That is for the growth of the host that favours the solute most, with a chemical potential, counted from the element at 0 K, of −0.16 eV for Sn, in equilibrium with elemental Mn. It would be 0.30 eV on Sn, 1.03 eV on Mn, 1.20 eV on Mn, 1.32 eV on Mn and 1.59 eV on Mn, in the growth that favours each. At saturation the heat on Sn is 1.36 eV, with chemical potentials, counted from the elements at 0 K, of −1.17 eV for Te and −0.16 eV for Sn, in equilibrium with elemental Mn and solid MnTe from the Materials Project. The higher that is, the less dissolves.", "Relaxing moves the nearest atoms: 12 Mn by 0.02 Å outwards on average. By the cell's stress and the host's bulk modulus, each atom of Te would swell the crystal by 2.1 Å³, or 13% of a mean atom's volume. The Te has next to no moment.", "The remaining notes are on the crystal's structure and ground state.", "The crystal lies 17 meV per atom above another structure of this formula, one built by analogy with a form of Ni₃Sn, in space group Pm-3m.", "A non-collinear magnetic order, of which none was calculated, is likely to be lower.", "In its magnetic order, a distortion strains the crystal by up to 0.4% and shifts atoms by up to 0.04 Å, which is averaged out in the structure that is given."]}, "run_times": {"this_property": ["Choice of a supercell: 2 s on 16 vCPUs (Intel Xeon).", "r²SCAN single point, 8 runs (spin-polarised): from 65 s (16 atoms, 756 k-points) to 11 min (64 atoms, 189 k-points) on 16 vCPUs (AMD EPYC), summing to 45 min.", "r²SCAN single point (64 atoms, 189 k-points, spin-polarised): 7.0 min on 32 vCPUs (AMD EPYC).", "r²SCAN relaxation in a fixed cell, 12 runs (64 atoms, 16 k-points, spin-polarised): from 98 s (5 steps) to 4.3 min (8 steps) on 16 vCPUs (AMD EPYC), summing to 29 min.", "Together these used 23 vCPU-hours.", "Its runs, timed or not, include those on the perfect crystal, but not any shared ones behind its elements' energies and its competing phases."]}}